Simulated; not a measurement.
{"material": "amorphous SiO₂/largely crystalline HfO₂ with an oxide layer of 50% Pa and 50% Ta, at 3.6×10¹⁴ cations/cm²", "family": "thinner and thicker dipole layers between amorphous silica and largely crystalline hafnia", "design": {"dopant": "Ta", "codopant": "Pa", "share": 50, "cations": 4}, "added_cations_1e14_per_cm2": {"Pa": 1.81, "Ta": 1.81}, "method": "Learned potentials made this structure. NEP89 quenched the two films, and PET-MAD relaxed them, and then, with every mass set to 25 u, melted the middle of the stack at 5000 K, held it at 3200 K for 4.5 ps, cooled it to 1400 K in 9 ps and then to 100 K, and relaxed it. r²SCAN at 500 eV (PAW, Γ point, dipole correction) then relaxed it for up to 12 steps, towards 0.12 eV/Å. Atoms tagged 0 stayed where the potentials put them, and those tagged 2 moved as one body. The undoped stacks' and crystalline oxides' values were calculated beforehand in the DFT code, with the same PAW files. A threshold shift is the vacuum step of a blank, which is the same stack with a layer of HfO₂, less this stack's. The blank's layer has as many cations as this one. What HSE06 adds to the blank is taken from a blank with eight. No cell was tested for whether bonds still join the silica to the hafnia.", "check_against_measurements": "At this dose the method failed its check. With La, Al and Y, mean shifts from the blank were 0.165 V off, where predicting no shift gives 0.166, though the three came out in the measured order. From the stack with no layer, which wasn't the check's zero, they were 0.05 V off. The measured values were interpolated or scaled from other doses, and the other elements and quantities are unchecked at this one. No measured shift was compared for Pa. Measured with Ta alone, in other stacks: about +0.1 V from a cap of unknown dose (Sato et al., VLSI Symposium 2008).", "limits": "There is no silicon channel, gate metal or fixed charge, and the layer was put at the interface by hand. The potentials have no explicit long-range electrostatics. PET-MAD's energies favour large dipoles more than r²SCAN's do, so it probably exaggerates differences between layers. The slab's free faces can set its gap. The melt's height is fixed by an assumed volume for each oxide, which the added thickness mostly repeats.", "note": "This is one small glass. Its step scatters from glass to glass by 0.6 to 1.2 V, depending on the layer, so only the mean of many is a prediction. A state's shares are as the DFT code divides it among the atoms, and another division would give other shares.", "zero_of_the_shifts": "The blank only adds HfO₂ to HfO₂, which should shift nothing, yet its vacuum step lies 0.21 ± 0.05 V from that of the stack with no layer, for an unknown cause. So the zero of these shifts is unsure by about that much, and those from the blank were mostly more negative than the measured ones.", "threshold_shift_of_all_cells_V": {"mean": -0.216, "standard_error": 0.064, "cells": 125, "mean_from_the_stack_with_no_layer": -0.003}, "r2SCAN": {"vacuum_step_hafnia_less_silica_eV": -0.52, "slab_gap_eV": 2.401, "highest_filled_state_shares": {"O": 0.95, "Si": 0.0, "Hf": 0.05, "Pa": 0.0, "Ta": 0.0}, "lowest_empty_state_shares": {"O": 0.09, "Si": 0.0, "Hf": 0.01, "Pa": 0.9, "Ta": 0.0}, "threshold_shift_V": -0.287, "largest_force_left_eV_per_angstrom": 0.08, "dopants": {"Pa": {"effective_coordination_number": 4.99, "oxygen_bond_angstrom": 2.133, "share_of_its_oxygens_on_Si": 0.6, "share_of_its_oxygens_on_Hf": 0.4}, "Ta": {"effective_coordination_number": 5.06, "oxygen_bond_angstrom": 1.96, "share_of_its_oxygens_on_Si": 0.42, "share_of_its_oxygens_on_Hf": 0.75}}, "Si_O_Si_bridges": 39, "oxygens_on_one_Si": 18, "O_O_bonds": 0}, "HSE06_on_that_structure": {"vacuum_step_hafnia_less_silica_eV": -0.524, "slab_gap_eV": 3.846}, "structure_from_the_learned_potentials": {"cell_angstrom": [10.5, 10.5, 28.0], "elements": "O Si Si O O Si Si O O Si O O Si O O O O O Si O O O O O O O O O Si O O Si O O O Si Si O O O Si O O O Si O O Si O O Si Si Si O Si O O O O Si O O Si Si Si O Si Si O O O O Hf Hf O Hf Hf O O O Hf Hf O O O O O O O O O O Hf O O O Hf Hf Hf O O O O O O Hf O Hf O O O O O O O O O Hf Hf Hf O O O Hf O O O Hf O O Hf Hf Hf O O Hf O O Hf O O Hf O Hf O O Pa O O O O Ta O Ta Pa O O O", "tags": "10001011111010010011000010101010111011110000100001011100011010100010011012111211221212221212222112122111222112121122222121111112121121222211112211111111111111", "positions_angstrom": [[10.225, 0.087, 9.906], [2.773, 7.508, 6.122], [5.548, 6.995, 6.926], [3.584, 1.217, 7.867], [4.114, 0.487, 17.801], [3.217, 6.475, 8.632], [9.418, 5.535, 10.528], [7.234, 3.565, 14.992], [2.887, 0.799, 10.459], [6.912, 10.237, 11.204], [5.975, 2.487, 10.222], [2.497, 7.604, 7.721], [2.679, 1.071, 17.457], [8.548, 8.969, 5.964], [0.393, 4.509, 6.7], [9.879, 2.932, 13.89], [6.854, 7.806, 7.438], [10.115, 5.268, 9.063], [2.762, 1.788, 9.205], [5.352, 9.909, 11.53], [9.142, 8.653, 8.534], [6.147, 5.694, 6.164], [2.276, 0.732, 5.734], [8.913, 0.657, 7.501], [9.912, 4.476, 11.637], [10.33, 0.14, 5.356], [7.252, 1.123, 12.039], [8.212, 4.478, 7.408], [7.102, 9.533, 15.683], [4.796, 1.503, 5.584], [7.821, 5.26, 10.261], [2.027, 4.667, 6.654], [3.009, 6.813, 10.171], [6.618, 8.693, 14.346], [3.543, 3.174, 9.581], [0.05, 9.358, 8.954], [5.071, 3.643, 9.507], [1.561, 3.571, 12.984], [4.768, 1.941, 12.602], [1.637, 6.524, 12.229], [6.69, 4.342, 6.865], [7.545, 0.778, 5.24], [4.416, 7.71, 5.969], [2.776, 3.269, 6.244], [6.143, 2.261, 11.842], [5.593, 3.934, 8.007], [2.401, 5.958, 5.686], [9.656, 5.201, 7.516], [9.346, 6.672, 6.905], [6.783, 3.726, 12.312], [8.824, 0.057, 5.969], [10.303, 1.684, 9.851], [1.904, 7.652, 11.043], [0.87, 8.288, 9.936], [1.202, 10.078, 6.062], [2.55, 5.073, 8.142], [4.798, 6.534, 8.286], [9.488, 6.922, 11.324], [8.806, 2.209, 9.354], [6.364, 1.635, 5.997], [5.278, 4.936, 10.525], [6.475, 1.238, 7.58], [6.667, 5.084, 11.338], [3.366, 1.736, 6.351], [7.773, 1.135, 8.563], [0.888, 9.844, 7.652], [0.035, 3.25, 12.437], [8.456, 7.984, 7.23], [6.737, 3.186, 5.752], [1.149, 2.131, 8.996], [7.251, 0.047, 9.647], [1.851, 8.677, 5.468], [2.636, 5.311, 13.486], [4.513, 2.247, 22.334], [2.003, 2.048, 18.534], [8.016, 3.846, 18.636], [1.147, 9.816, 15.069], [2.762, 1.099, 22.758], [0.046, 2.038, 11.406], [9.725, 10.057, 19.051], [2.759, 10.164, 21.23], [6.265, 10.163, 21.229], [4.073, 7.476, 17.164], [4.512, 3.5, 20.752], [2.553, 8.885, 11.87], [6.264, 8.79, 22.699], [9.762, 8.789, 22.71], [8.023, 8.752, 20.747], [1.608, 10.358, 17.099], [2.76, 6.351, 22.759], [6.412, 10.075, 19.127], [4.512, 0.775, 20.943], [9.76, 4.909, 21.235], [8.012, 6.028, 20.939], [6.263, 1.098, 22.757], [2.568, 4.993, 18.792], [4.639, 8.141, 15.218], [4.512, 7.498, 22.331], [2.853, 5.736, 16.787], [1.004, 8.752, 20.747], [8.014, 3.502, 20.75], [0.169, 3.072, 16.479], [9.155, 6.519, 14.729], [6.265, 4.702, 19.067], [1.011, 0.779, 20.942], [2.759, 4.911, 21.237], [4.511, 6.025, 20.944], [9.733, 6.662, 16.714], [7.996, 5.441, 17.255], [6.264, 3.54, 22.705], [6.04, 6.346, 15.359], [8.014, 0.778, 20.939], [3.288, 9.444, 14.584], [4.542, 4.644, 13.564], [1.011, 3.5, 20.755], [2.758, 8.791, 22.699], [6.262, 6.35, 22.757], [8.014, 2.245, 22.332], [6.262, 4.912, 21.234], [6.007, 5.952, 17.529], [4.513, 8.75, 20.747], [5.666, 9.381, 16.497], [3.175, 6.695, 14.855], [8.745, 2.112, 15.607], [2.679, 1.891, 16.024], [8.194, 8.72, 16.6], [9.667, 7.538, 18.547], [8.014, 7.498, 22.33], [4.526, 4.789, 16.83], [9.758, 3.537, 22.708], [0.811, 8.979, 18.478], [4.675, 9.186, 18.501], [1.009, 7.498, 22.331], [2.713, 9.272, 19.137], [9.759, 6.346, 22.759], [9.762, 10.16, 21.232], [9.762, 1.094, 22.76], [1.01, 6.026, 20.943], [8.009, 8.834, 18.688], [6.832, 6.091, 12.636], [6.326, 7.606, 18.572], [1.054, 3.782, 18.473], [2.762, 3.54, 22.71], [1.011, 2.245, 22.337], [2.133, 4.389, 15.232], [7.637, 0.496, 15.33], [8.727, 7.808, 13.16], [0.777, 5.52, 17.095], [8.167, 2.328, 17.471], [7.896, 9.096, 11.753], [10.348, 8.95, 13.813], [6.265, 4.899, 14.189], [9.796, 4.503, 19.14], [1.275, 2.566, 14.964], [3.492, 0.165, 12.409], [10.451, 0.907, 15.345], [0.655, 8.197, 16.479], [1.84, 0.964, 13.709]]}, "structure_after_r2SCAN": {"cell_angstrom": [10.5, 10.5, 28.0], "elements": "O Si Si O O Si Si O O Si O O Si O O O O O Si O O O O O O O O O Si O O Si O O O Si Si O O O Si O O O Si O O Si O O Si Si Si O Si O O O O Si O O Si Si Si O Si Si O O O O Hf Hf O Hf Hf O O O Hf Hf O O O O O O O O O O Hf O O O Hf Hf Hf O O O O O O Hf O Hf O O O O O O O O O Hf Hf Hf O O O Hf O O O Hf O O Hf Hf Hf O O Hf O O Hf O O Hf O Hf O O Pa O O O O Ta O Ta Pa O O O", "tags": "10001011111010010011000010101010111011110000100001011100011010100010011012111211221212221212222112122111222112121122222121111112121121222211112211111111111111", "positions_angstrom": [[10.236, 0.109, 9.892], [2.773, 7.508, 6.122], [5.548, 6.995, 6.926], [3.584, 1.217, 7.867], [4.179, 0.672, 17.596], [3.217, 6.475, 8.632], [9.353, 5.597, 10.468], [7.261, 3.692, 14.894], [2.847, 0.828, 10.425], [6.917, 10.307, 11.201], [5.963, 2.508, 10.192], [2.497, 7.604, 7.721], [2.739, 1.247, 17.273], [8.548, 8.969, 5.964], [0.393, 4.509, 6.7], [9.877, 3.028, 13.781], [6.854, 7.806, 7.438], [10.115, 5.268, 9.063], [2.739, 1.809, 9.17], [5.365, 9.971, 11.537], [9.142, 8.653, 8.534], [6.147, 5.694, 6.164], [2.276, 0.732, 5.734], [8.913, 0.657, 7.501], [9.798, 4.57, 11.618], [10.33, 0.14, 5.356], [7.272, 1.202, 12.007], [8.212, 4.478, 7.408], [7.12, 9.689, 15.502], [4.796, 1.503, 5.584], [7.768, 5.302, 10.153], [2.027, 4.667, 6.654], [3.014, 6.814, 10.174], [6.666, 8.836, 14.169], [3.516, 3.19, 9.562], [0.05, 9.358, 8.954], [5.045, 3.655, 9.493], [1.546, 3.689, 12.86], [4.773, 2.008, 12.565], [1.549, 6.606, 12.18], [6.69, 4.342, 6.865], [7.545, 0.778, 5.24], [4.416, 7.71, 5.969], [2.776, 3.269, 6.244], [6.149, 2.328, 11.814], [5.593, 3.934, 8.007], [2.401, 5.958, 5.686], [9.656, 5.201, 7.516], [9.346, 6.672, 6.905], [6.79, 3.798, 12.244], [8.824, 0.057, 5.969], [10.301, 1.708, 9.783], [1.914, 7.694, 11.013], [0.884, 8.306, 9.905], [1.202, 10.078, 6.062], [2.55, 5.073, 8.142], [4.798, 6.534, 8.286], [9.407, 7.009, 11.199], [8.792, 2.224, 9.322], [6.364, 1.635, 5.997], [5.23, 4.957, 10.492], [6.475, 1.238, 7.58], [6.64, 5.145, 11.259], [3.366, 1.736, 6.351], [7.773, 1.135, 8.563], [0.888, 9.844, 7.652], [0.018, 3.356, 12.336], [8.456, 7.984, 7.23], [6.737, 3.186, 5.752], [1.136, 2.134, 8.902], [7.236, 0.062, 9.637], [1.851, 8.677, 5.468], [2.658, 5.411, 13.367], [4.551, 2.482, 22.12], [2.071, 2.246, 18.33], [8.049, 4.03, 18.448], [1.155, 9.951, 14.932], [2.8, 1.333, 22.544], [0.059, 2.151, 11.304], [9.766, 10.276, 18.828], [2.798, 10.399, 21.017], [6.303, 10.397, 21.015], [4.11, 7.647, 16.971], [4.55, 3.734, 20.538], [2.615, 8.924, 11.79], [6.302, 9.025, 22.485], [9.801, 9.024, 22.496], [8.061, 8.986, 20.533], [1.661, 10.534, 16.932], [2.798, 6.586, 22.545], [6.458, 10.294, 18.906], [4.55, 1.01, 20.729], [9.798, 5.144, 21.021], [8.05, 6.262, 20.725], [6.301, 1.332, 22.543], [2.615, 5.179, 18.607], [4.688, 8.26, 15.04], [4.55, 7.732, 22.117], [2.901, 5.911, 16.628], [1.042, 8.986, 20.533], [8.053, 3.736, 20.536], [0.211, 3.216, 16.33], [9.192, 6.626, 14.588], [6.304, 4.906, 18.871], [1.049, 1.013, 20.728], [2.797, 5.145, 21.023], [4.549, 6.259, 20.73], [9.776, 6.823, 16.581], [8.033, 5.627, 17.068], [6.302, 3.774, 22.491], [6.09, 6.52, 15.182], [8.052, 1.013, 20.725], [3.32, 9.577, 14.422], [4.544, 4.728, 13.441], [1.049, 3.735, 20.541], [2.796, 9.025, 22.485], [6.3, 6.584, 22.544], [8.052, 2.48, 22.118], [6.3, 5.146, 21.02], [6.057, 6.149, 17.356], [4.551, 8.984, 20.533], [5.691, 9.536, 16.303], [3.229, 6.835, 14.664], [8.769, 2.241, 15.487], [2.73, 2.03, 15.817], [8.236, 8.885, 16.39], [9.695, 7.741, 18.375], [8.052, 7.732, 22.116], [4.58, 4.971, 16.626], [9.796, 3.772, 22.495], [0.853, 9.176, 18.305], [4.719, 9.374, 18.31], [1.047, 7.733, 22.118], [2.763, 9.465, 18.928], [9.797, 6.58, 22.545], [9.8, 10.394, 21.018], [9.8, 1.329, 22.546], [1.048, 6.261, 20.729], [8.047, 9.066, 18.489], [6.819, 6.178, 12.529], [6.374, 7.812, 18.376], [1.091, 3.966, 18.315], [2.8, 3.775, 22.496], [1.049, 2.479, 22.123], [2.171, 4.525, 15.097], [7.632, 0.663, 15.165], [8.754, 7.9, 13.072], [0.816, 5.685, 16.921], [8.22, 2.476, 17.341], [7.948, 9.198, 11.712], [10.359, 9.071, 13.701], [6.255, 4.999, 14.095], [9.822, 4.715, 18.926], [1.291, 2.707, 14.826], [3.483, 0.242, 12.362], [10.474, 1.034, 15.22], [0.703, 8.357, 16.314], [1.836, 1.069, 13.551]]}, "run_times": ["melt and quench of 2 cells with the learned potential PET-MAD, 64 runs (158 atoms): 1,996 to 6,061 s each on 4 vCPUs (AMD EPYC, Intel Xeon).", "r²SCAN relaxation, 128 runs (158 atoms): 222 to 3,724 s each on 16 vCPUs (AMD EPYC, Intel Xeon).", "HSE06 single point, 4 runs (158 atoms): 370 to 707 s each on 16 vCPUs (AMD EPYC, Intel Xeon)."]}